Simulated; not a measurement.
{"formula": "Co2Ge", "space_group": "P6_3/mmc", "property": "a calculation that gave no result", "of": {"calculation": "a slab", "settings": {"faces": 3, "most_electrons": 2100, "hybrid_electrons": 1200, "states": true, "thickness": 12, "hybrid": false}, "face": "(1 0 -1 3)", "cut": "2 of 2"}, "method": {"name": "a slab, for the crystal as relaxed in r²SCAN", "program": "dft"}, "notes": ["The remaining notes are on the crystal's structure and ground state.", "A real form can lie above another if it is made at high pressure or temperature. DFT can also misrank two forms, as r²SCAN puts rutile above anatase, and hcp Co above bcc.", "r²SCAN puts the magnetic metals Cr, Fe and Co too low in energy beside many of their compounds, so one that has been made can seem unstable, most of all where that element is among its competing phases.", "r²SCAN can give a metal moments that are too large, or that the real one lacks, and can choose the wrong order."], "caution": "The crystal's structure or ground state is in some doubt; see the notes after the results.", "structure": {"cell": {"a": 4.034, "c": 4.901}, "sites": [["Co", "2a", 0, 0, 0], ["Co", "2c", "1/3", "2/3", 0.25], ["Ge", "2d", "1/3", "2/3", 0.75]], "relaxed_in": "r²SCAN", "starting_structure": "a calculated one from the Materials Project"}, "ground_state": {"method": "r²SCAN", "program": "dft", "energy_above_hull_meV_per_atom": 138, "magnetic_order": "antiferromagnetic"}, "notes_on_the_results": {"notes": ["The slab of (1 0 -1 3) gave no values. A run needed more time or memory than it was given.", "The remaining notes are on the crystal's structure and ground state.", "Another structure of this formula, one from the Materials Project in space group Pnma, lies 56 meV per atom below the crystal.", "In its magnetic order, a distortion strains the crystal by up to 1.3% and shifts atoms by up to 0.09 Å, which is averaged out in the structure that is given."]}, "run_times": {"this_calculation": ["The learned potential PET-OMat, first guess at the structure, which DFT may not use (12 atoms): 9 s on 4 vCPUs (AMD EPYC).", "The learned potential PET-OMat, screening and relaxations of candidate slabs, 4 runs (at most 96 atoms): from 68 s (1 face) to 6.1 min (11 faces) on 16 vCPUs, summing to 11 min.", "r²SCAN relaxation in a fixed cell, with its SCF unconverged, 4 runs (84 atoms, 20 k-points, spin-polarised, cell with vacuum): 50 min to 2.0 h each on 32 vCPUs (AMD EPYC), summing to 5.7 h.", "r²SCAN relaxation in a fixed cell, with its SCF unconverged, 7 runs (spin-polarised, cell with vacuum): from 30 min (48 atoms, 30 k-points) to 4.6 h (72 atoms, 24 k-points) on 16 vCPUs (AMD EPYC), summing to 11 h.", "r²SCAN relaxation in a fixed cell, out of memory, 6 runs (spin-polarised, cell with vacuum): from 6 s (84 atoms, 20 k-points) to 9 s (48 atoms, 30 k-points) on 32 vCPUs (AMD EPYC), summing to 40 s.", "r²SCAN relaxation in a fixed cell, unfinished, 2 runs (72 atoms, 24 k-points, spin-polarised, cell with vacuum): 6.9 to 7.1 h each on 16 vCPUs (AMD EPYC).", "Together these used 583 vCPU-hours."]}}